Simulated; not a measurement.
{"formula": "MgCdSi2As4", "space_group": "I-4", "property": "band gap under pressure", "method": {"name": "r²SCAN, from cells of slightly less and more volume with the shape and atoms relaxed, at 0 K", "program": "dft", "known_error": "In our tests of r²SCAN on nine mostly stiff crystals without moments, the gap's dE/d ln V was on average 1.0 eV from the measured one and its dE/dP 7 meV per GPa, though a soft crystal's error per GPa can be many times that."}, "notes": ["The remaining notes are on the crystal's structure and ground state.", "The gap in r²SCAN is typically 20 to 30% too narrow, by our tests."], "caution": "Some of these results are doubtful; see the notes after them.", "values": {"gap_slope_with_pressure_meV_per_GPa": null, "gap_slope_with_log_volume_eV": null, "least_direct_gap_slope_with_log_volume_eV": null, "hydrostatic_bulk_modulus_GPa": 66.9}, "structure": {"cell": {"a": 5.912, "c": 10.823}, "sites": [["Mg", "2a", 0, 0, 0], ["Cd", "2c", 0, 0.5, 0.25], ["Si", "2b", 0, 0, 0.5], ["Si", "2d", 0, 0.5, 0.75], ["As", "8g", 0.2114, 0.2535, 0.6229]], "relaxed_in": "r²SCAN", "starting_structure": "a calculated one from the Open Quantum Materials Database"}, "ground_state": {"method": "r²SCAN", "program": "dft", "energy_above_hull_meV_per_atom": 0, "band_gap_eV": 1.58, "magnetic_order": "none"}, "notes_on_the_results": {"notes": ["With 2% less and more volume (steps of 0.02 in ln V), and the shape and atoms relaxed, the pressure changes by +1.40 and −1.28 GPa, which is a bulk modulus of 66.9 GPa. Each 1% of volume changes a by 0.28% and c by 0.43%.", "The r²SCAN gap changes by −14 meV when squeezed and by −63 meV when stretched. Those make no single slope. The squeezed side alone gives a dE/d ln V of 0.72 eV and the stretched side −3.14, and neither counts as a result.", "The least direct gap changes by −34 meV when squeezed and by −90 meV when stretched. Those make no single slope. The squeezed side alone gives a dE/d ln V of 1.68 eV and the stretched side −4.50, and neither counts as a result."]}, "run_times": {"this_property": ["r²SCAN relaxation in a fixed cell, 7 runs (8 atoms, 200 k-points): from 5 s (1 step) to 15 s (3 steps) on 16 vCPUs, summing to 63 s.", "r²SCAN single point with band energies, 3 runs (8 atoms, 4×4×4 k-mesh, bands at 45 k-points): 19 to 20 s each on 4 vCPUs (Intel Xeon), summing to 59 s.", "Together these used 21 vCPU-minutes."]}}